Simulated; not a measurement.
{"formula": "Sr3La4O9", "space_group": "Cc", "property": "electronic permittivity and Born charges", "method": {"name": "HSE06 perturbation theory, with the ions held, on the structure from r²SCAN", "program": "dft", "known_error": "In our tests of HSE06 on 19 crystals without moments, the electronic permittivity was typically 2% from the measured one, and at worst 35% too low."}, "notes": ["The indices and the reflectance, at normal incidence, hold well below the gap and above the vibrations, and the polarisability is by Clausius and Mossotti's relation. A single permittivity is a mean over directions, and the single index and the reflectance follow from the mean electronic permittivity. The principal indices are listed lowest first, and the birefringence is their spread.", "Tensors have x along a and y in the plane of a and b, and a Born tensor is that of the atom at its site's listed position, with a row for each direction of the field. An element's sites are numbered in the structure's order.", "The structure's stability wasn't tested in HSE06.", "The remaining notes are on the crystal's structure and ground state.", "The gap in r²SCAN is typically 20 to 30% too narrow, by our tests."], "values": {"electronic_permittivity": 3.96, "refractive_index": 1.99, "principal_refractive_indices": [1.984, 1.993, 1.994], "birefringence": 0.01, "reflectance_below_the_gap": 0.11, "electronic_polarisability_Å3_per_formula_unit": 30.9, "electronic_permittivity_tensor": [[3.96, 0, 0.02], [0, 3.97, 0], [0.02, 0, 3.95]], "born_charges_e": [{"site": "Sr1", "mean": 2.5, "tensor": [[2.37, -0.04, 0], [-0.09, 2.53, 0.01], [-0.05, 0.02, 2.6]]}, {"site": "Sr2", "mean": 2.44, "tensor": [[2.51, -0.01, 0.01], [-0.12, 2.53, -0.1], [0.08, 0.01, 2.29]]}, {"site": "Sr3", "mean": 2.47, "tensor": [[2.37, -0.06, 0.02], [-0.16, 2.39, 0.17], [-0.08, 0.14, 2.63]]}, {"site": "La1", "mean": 3.9, "tensor": [[4.07, -0.18, 0.12], [-0.26, 3.94, 0], [0.19, 0.15, 3.68]]}, {"site": "La2", "mean": 3.97, "tensor": [[3.85, -0.3, -0.24], [-0.33, 4.09, -0.08], [-0.26, -0.13, 3.96]]}, {"site": "La3", "mean": 4.02, "tensor": [[4.13, -0.1, 0.27], [-0.18, 4.0, -0.2], [0.2, -0.15, 3.93]]}, {"site": "La4", "mean": 3.98, "tensor": [[3.65, -0.02, -0.02], [-0.06, 4.04, 0.09], [0.03, 0.13, 4.25]]}, {"site": "O1", "mean": -2.54, "tensor": [[-2.73, 0.08, -0.4], [0, -2.29, -0.01], [-0.37, 0.04, -2.59]]}, {"site": "O2", "mean": -2.53, "tensor": [[-2.77, 0.36, -0.39], [0.47, -2.12, 0.13], [-0.39, 0.2, -2.71]]}, {"site": "O3", "mean": -2.57, "tensor": [[-2.58, 0.26, -0.24], [0.25, -2.81, -0.22], [-0.2, -0.21, -2.3]]}, {"site": "O4", "mean": -2.6, "tensor": [[-2.62, 0.13, 0.05], [0.09, -2.55, 0.13], [0.05, 0.15, -2.61]]}, {"site": "O5", "mean": -2.6, "tensor": [[-2.36, -0.14, -0.25], [-0.06, -2.92, 0.33], [-0.29, 0.32, -2.52]]}, {"site": "O6", "mean": -2.64, "tensor": [[-2.3, 0.03, 0.55], [0.04, -2.73, 0.05], [0.57, -0.01, -2.87]]}, {"site": "O7", "mean": -2.68, "tensor": [[-2.6, -0.02, 0.13], [0.05, -2.53, -0.09], [0.14, -0.01, -2.92]]}, {"site": "O8", "mean": -2.55, "tensor": [[-2.19, 0.05, 0.02], [0, -3.22, -0.53], [0.03, -0.57, -2.24]]}, {"site": "O9", "mean": -2.57, "tensor": [[-2.8, 0.36, 0.37], [0.43, -2.35, -0.15], [0.35, -0.24, -2.57]]}]}, "structure": {"cell": {"a": 11.781, "b": 7.293, "c": 13.427, "beta": 115.21}, "sites": [["Sr", "4a", 0, 0.0652, 0], ["Sr", "4a", 0.0964, 0.1603, 0.276], ["Sr", "4a", 0.1809, 0.4188, 0.9453], ["La", "4a", 0.0961, 0.3593, 0.6592], ["La", "4a", 0.3056, 0.1249, 0.5674], ["La", "4a", 0.3541, 0.3124, 0.225], ["La", "4a", 0.376, 0.1292, 0.863], ["O", "4a", 0.0643, 0.1377, 0.847], ["O", "4a", 0.0927, 0.2656, 0.4725], ["O", "4a", 0.1281, 0.3467, 0.1071], ["O", "4a", 0.1983, 0.0576, 0.682], ["O", "4a", 0.2924, 0.4299, 0.8196], ["O", "4a", 0.3316, 0.1756, 0.3971], ["O", "4a", 0.3696, 0.1863, 0.0443], ["O", "4a", 0.3823, 0.4195, 0.622], ["O", "4a", 0.481, 0.0244, 0.7516]], "relaxed_in": "r²SCAN", "starting_structure": "a calculated one from the Materials Project"}, "ground_state": {"method": "r²SCAN", "program": "dft", "energy_above_hull_meV_per_atom": 38, "magnetic_order": "none"}, "run_times": {"this_property": ["HSE06 single point (32 atoms, 9 k-points): 42 s on 16 vCPUs (AMD EPYC).", "HSE06 DFPT permittivity and Born charges with their ground state (32 atoms, 9 k-points, further k-points of its own for the field's response): 95 s on 32 vCPUs (AMD EPYC).", "Together these used 62 vCPU-minutes."]}}